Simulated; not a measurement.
{"formula": "Sr4N2S", "space_group": "Cmcm", "property": "Seebeck coefficient against doping and temperature", "of": {"carriers": "holes"}, "method": {"name": "Boltzmann equation at a constant relaxation time, on r²SCAN's bands with spin–orbit coupling", "program": "The DFT code and BoltzTraP2 26.3.1", "known_error": "In our tests on 18 doped crystals with gaps under 1 eV in r²SCAN, it missed 76 measured coefficients by 24 μV/K in the median, and nine in ten by under 100. Our checks add no k-points between the lines that a note describes, so a value can occasionally be off by several times what they show, above all where many bands cross near an edge, as in a supercell."}, "notes": ["Each mass is that of one parabolic band with as many holes and the same conductivity or Seebeck coefficient. Those are of the holes alone, and count the undoped crystal's own among them.", "The values without an axis are for grains of all orientations side by side.", "While one sign of carrier conducts, the coefficient depends on how the relaxation time changes with energy, and not on its length. The second set of values has scattering in proportion to the density of states, which in doped crystals missed measurements by more, nearly always falling short, and sometimes had the wrong sign.", "The highest power factor is sought among the dopings of 10¹⁷ to 10²¹ per cm³ that give the coefficient the carriers' own sign, and leave the Fermi level within 0.5 eV of the gap.", "Doping only moves the Fermi level in the static crystal's bands, which is crude at 10²¹ per cm³. Phonon drag and polarons are left out, and whether the crystal can be so doped or so heated isn't calculated."], "caution": "Some of these results are doubtful; see the notes after them.", "values": {"net_doping_per_cm3": [1e+18, 1e+19, 1e+20, 1e+21], "seebeck_coefficient_microvolt_per_K": {"300 K": [556, 359, 174, 65], "600 K": [666, 470, 278, 122], "900 K": [-61, 518, 350, 172]}, "seebeck_coefficient_with_scattering_by_density_of_states_microvolt_per_K": {"300 K": [499, 303, 118, -12], "600 K": [571, 393, 199, 29], "900 K": [-495, 200, 264, 82]}, "seebeck_coefficient_by_axis_microvolt_per_K": {"a": {"300 K": [555, 358, 173, 54], "600 K": [658, 461, 268, 107], "900 K": [172, 519, 337, 157]}, "b": {"300 K": [565, 368, 186, 76], "600 K": [686, 491, 299, 142], "900 K": [-143, 528, 370, 189]}, "c": {"300 K": [null, null, null, 114], "600 K": [677, 486, 297, 161], "900 K": [-370, 491, 381, 207]}}, "conductivity_over_relaxation_time_1e18_per_ohm_m_s": {"300 K": [0.021, 0.21, 2.0, 12], "600 K": [0.014, 0.14, 1.3, 9.2], "900 K": [0.025, 0.085, 0.81, 6.4]}, "conductivity_over_relaxation_time_by_axis_1e18_per_ohm_m_s": {"a": {"300 K": [0.044, 0.44, 4.1, 25], "600 K": [0.029, 0.28, 2.7, 18], "900 K": [0.034, 0.16, 1.6, 12]}, "b": {"300 K": [0.012, 0.12, 1.1, 8.8], "600 K": [0.009, 0.089, 0.87, 6.8], "900 K": [0.021, 0.061, 0.58, 4.8]}, "c": {"300 K": [null, null, null, 3.6], "600 K": [0.0046, 0.045, 0.43, 3.3], "900 K": [0.02, 0.032, 0.3, 2.5]}}, "undoped_seebeck_coefficient_microvolt_per_K": {"600 K": -499, "900 K": -390}, "undoped_seebeck_coefficient_with_scattering_by_density_of_states_microvolt_per_K": {"600 K": -722, "900 K": -475}, "undoped_seebeck_coefficient_by_axis_microvolt_per_K": {"a": {"600 K": -250, "900 K": -255}, "b": {"600 K": -586, "900 K": -421}, "c": {"600 K": -709, "900 K": -503}}, "undoped_conductivity_over_relaxation_time_1e18_per_ohm_m_s": {"600 K": 0.0012, "900 K": 0.037}, "undoped_conductivity_over_relaxation_time_by_axis_1e18_per_ohm_m_s": {"a": {"600 K": 0.0013, "900 K": 0.04}, "b": {"600 K": 0.0011, "900 K": 0.034}, "c": {"600 K": 0.0011, "900 K": 0.038}}, "undoped_carriers_of_each_sign_per_cm3": {"600 K": 1.4e+16, "900 K": 5.5e+17}, "fermi_level_below_the_valence_band_top_eV": {"300 K": [-0.1, -0.04, 0.03, 0.16], "600 K": [-0.28, -0.16, -0.03, 0.12], "900 K": [-0.48, -0.32, -0.14, 0.06]}, "conductivity_mass_in_electron_masses": {"300 K": [1.4, 1.4, 1.4, 2.3], "600 K": [2.0, 2.0, 2.1, 3.0], "900 K": [3.4, 3.4, 3.5, 4.4]}, "seebeck_mass_in_electron_masses": {"300 K": [1.6, 1.6, 1.6, 2.2], "600 K": [1.9, 1.9, 2.0, 2.3], "900 K": [2.3, 2.3, 2.4, 2.5]}, "highest_power_factor_over_relaxation_time_1e10_W_per_m_K2_s": {"300 K": 6.1, "600 K": 14, "900 K": 19}, "doping_at_that_power_factor_per_cm3": {"300 K": 2e+20, "600 K": 5e+20, "900 K": 9e+20}, "seebeck_coefficient_at_that_power_factor_microvolt_per_K": {"300 K": 145, "600 K": 157, "900 K": 177}, "gap_of_these_bands_eV": 0.86}, "structure": {"cell": {"a": 3.93, "b": 12.969, "c": 12.75}, "sites": [["Sr", "4a", 0, 0, 0], ["Sr", "4c", 0, 0.4435, 0.25], ["Sr", "8f", 0, 0.2666, 0.6059], ["N", "8f", 0, 0.3625, 0.0683], ["S", "4c", 0, 0.1082, 0.25]], "relaxed_in": "r²SCAN", "starting_structure": "a calculated one from the Alexandria database"}, "ground_state": {"method": "r²SCAN", "program": "dft", "energy_above_hull_meV_per_atom": 28, "magnetic_order": "none"}, "notes_on_the_results": {"notes": ["The undoped crystal's own electrons and holes change the coefficient by 10 μV/K or more up to 10¹⁹ per cm³ at 900 K, and the second set's often at heavier doping and lower temperature too. Those values, of which some even have their sign reversed, hang on the gap, and on giving electrons and holes the same relaxation time. r²SCAN usually makes a gap too narrow. HSE06 gives these bands a gap of 1.32 eV.", "The bands have a gap of 0.86 eV, against a gap of 0.86 eV without spin–orbit coupling.", "The sums count the calculated bands' states within 1.2 eV of the band edges, with BoltzTraP2's limit on the Fermi function's argument (fd._FD_XMAX) set to 60. For the second set, our script finds the mean squared velocity at each energy in bins of 0.005 meV, on up to eight randomly shifted k-meshes.", "BoltzTraP2 interpolated the bands from 294 k-points that symmetry leaves distinct, and misses further points near the edges by about 1 meV. The crystal's lattice planes lie up to 12.7 Å apart, so each k-point near a band edge was put on a line of 12 across the zone, at right angles to those planes. As a check, the sums were repeated with lines of half as many, and with a Fourier series that is smoother from one line to the next, each time with other random shifts. That changes the given tables of Seebeck coefficients and conductivities by 5% or less, with a coefficient's size taken as at least 86 μV/K and at most 500. Any that it changes by over 5%, or doesn't give, is null, as is an axis's coefficient wherever its conductivity is. So is any mass or power factor that rests on one, or itself changes by over 10%, or whose best doping isn't settled.", "The undoped values hang on the gap, and the coefficient above all on the assumption that electrons and holes have the same relaxation time. At 600 K they hold only for a perfect crystal, since a real one's defects can outnumber so few carriers. At 300 K so few carriers cross the gap that they aren't given.", "The remaining notes are on the crystal's structure and ground state.", "At its size, the gap in r²SCAN is typically 20 to 40% too narrow, by our tests, and can be under half the real one."]}, "run_times": {"this_property": ["r²SCAN+SOC single point with band energies, 3 runs (14 atoms, 80 k-points): from 13 s (bands at 21 k-points) to 34 s (bands at 84 k-points) on 16 vCPUs (AMD EPYC), summing to 63 s.", "r²SCAN+SOC single point with band energies (14 atoms, 80 k-points, bands at 191 k-points): 2.5 min on 16 vCPUs (Intel Xeon).", "BoltzTraP2, band interpolation and Boltzmann transport, 3 runs (14 atoms, 13 bands): from 9 s (204 irreducible k-points) to 13 s (294 irreducible k-points) on 4 vCPUs (AMD EPYC), summing to 33 s.", "Together these used 59 vCPU-minutes."]}}